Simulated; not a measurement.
{"formula": "Ba3AgSn3", "space_group": "C2/m", "property": "orbital make-up of the electronic states", "method": {"name": "r²SCAN, with Löwdin's projections of the states", "program": "our DFT code", "known_error": "In our tests on 61 crystals, our DFT code and VASP agreed within 0.05 eV on a centre and 1 point on a share nine times in ten, but another choice of orbitals often changes a share by 10 to 60% of itself, and typically moves a centre by 0.1 eV, or by 0.3 for an early metal's d and 0.7 for a metal's p."}, "notes": ["Our DFT code projects the states on free atoms' orbitals, made orthogonal by Löwdin's method, and our own script averages over energy, so counts and shares are approximate.", "A shell's centre is the mean energy of the middle 80% of its filled states, over all its element's atoms, and its marks are the means around their 10% and 90% points. Its count includes its share of the bonds, so a formally empty shell has one too.", "Energies are from the Fermi level, and states are counted down to −12 eV, or −17 for Ba 5p, Sn 5s and Sn 5p. A shell may have gaps between its marks, so its centre is a mean and needn't be a level. Weight in a distant band can pull a mark far out, and the centre too.", "Densities of states are of both spins, and are converged to about 5%, except beside narrow peaks and in dips. Those at the Fermi level are averaged over about 0.1 eV, so beside a steep edge they take in its tail.", "The rest of the states lies in shells that aren't named, such as most elements' outer s, or in no orbital, as between the atoms. Most metals' empty p shells aren't projected on, so their neighbours' counts and shares take in part of that weight.", "The empty d shell of Ba is projected on for the shares, and not for the counts.", "The d shell of Ba is wide enough to take in part of the neighbours' states, so its weight at the Fermi level can be too high.", "These states are calculated without spin–orbit coupling, which would split Ba 5p and Sn 5p."], "values": {"filled_shells": {"Ba 5p": {"electrons_per_atom": 6.0, "centre_eV": -13.9, "lower_mark_eV": -14.1, "upper_mark_eV": -13.7}, "Ag 4d": {"electrons_per_atom": 9.9, "centre_eV": -4.57, "lower_mark_eV": -4.9, "upper_mark_eV": -4.3}, "Sn 5s": {"electrons_per_atom": 1.6, "centre_eV": -6.88, "lower_mark_eV": -8.2, "upper_mark_eV": -4.0}, "Sn 5p": {"electrons_per_atom": 3.6, "centre_eV": -1.49, "lower_mark_eV": -4.8, "upper_mark_eV": -0.4}}, "states_at_the_fermi_level_per_eV_per_atom": 0.4, "mean_states_per_eV_per_atom_in_ranges_from_the_fermi_level": {"−1.5 to 0 eV": 0.74, "−0.3 to 0 eV": 0.46, "0 to 0.3 eV": 0.29, "0 to 1.5 eV": 0.54}, "shares_at_the_fermi_level_percent": {"Sn 5p": 52, "Ba 5d": 39, "Ag 4d": 2, "Sn 5s": 1, "the rest": 6}, "states_at_the_fermi_level_per_eV_per_atom_of_its_element": {"Ba 5d": 0.36, "Ag 4d": 0.056, "Sn 5s": 0.008, "Sn 5p": 0.48}}, "structure": {"cell": {"a": 12.57, "b": 5.137, "c": 16.887, "beta": 110.57}, "sites": [["Ba", "4i", 0.0328, 0, 0.2728], ["Ba", "4i", 0.1748, 0, 0.5793], ["Ba", "4i", 0.3183, 0, 0.8913], ["Ag", "4i", 0.3939, 0, 0.1206], ["Sn", "4i", 0.0702, 0, 0.9499], ["Sn", "4i", 0.3274, 0, 0.2702], ["Sn", "4i", 0.4649, 0, 0.575]], "relaxed_in": "r²SCAN", "starting_structure": "a calculated one from the Alexandria database"}, "ground_state": {"method": "r²SCAN", "program": "our DFT code", "energy_above_hull_meV_per_atom": 22, "magnetic_order": "none"}, "notes_on_the_results": {"notes": ["Within 1.5 eV of the Fermi level the density of states, per eV and atom and averaged over about 0.1 eV, is highest (1.03) at +0.90 eV. Within 1.5 eV of the Fermi level it is lowest (0.18) at +0.55 eV."]}, "run_times": {"this_property": ["Our DFT code, r²SCAN single point with density of states, 2 runs (14 atoms, 8×8×8 k-mesh, 14×14×14 k-mesh for the density of states): 4.8 to 5.9 min each on 16 vCPUs (AMD EPYC).", "Of these, the runs added for the analysis of the shells (methods run: r²SCAN) used 77 vCPU-minutes.", "Of these, the runs added for the analysis of the Fermi level (methods run: r²SCAN) used 94 vCPU-minutes.", "A calculation may also rest on runs that weren't added for it."]}}